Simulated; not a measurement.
{"formula": "Ho2Si4CN6", "space_group": "P2_1/c", "property": "point defect", "of": {"defect": "Al on Si's site", "site": ["Si", "4e", 0.1786, 0.2269, 0.6589]}, "method": {"name": "r²SCAN supercell at one k-point, searched from several starting structures in PBEsol, corrected for its size, and set against HSE06's band edges", "program": "VASP 6.6.1, with our DFT code for the band edges and the permittivity, and pydefect 0.10.1 for the correction", "known_error": "Twenty-four acceptors' levels were 0.26 eV from measured ones on average, and mostly too deep, and localised holes were up to 0.8 eV too deep; formation energies were 0.5 eV off for Schottky and Frenkel pairs, nearly all in halides, and a like calculation of neutral oxygen vacancies was 0.8 eV off."}, "notes": ["Aligned by the mean electrostatic potential, HSE06's valence-band top lies 0.59 eV below r²SCAN's, and its conduction-band bottom 0.17 eV above r²SCAN's, whose gap is 3.67 eV with the supercell's settings. The 4f electrons of Ho are held in the core, so any band edge, level or trapping that they would bring is left out. Unless it is said below, a deep level stays put while those edges move, so its depth changes by that edge's shift.", "The remaining notes are on the crystal's structure and ground state.", "Ho is calculated as trivalent, with its 4f electrons held in the core, so their moment and levels are left out. Its PAW file is pslibrary's, regenerated with an added f projector that was set by agreement with VASP.", "The gap in r²SCAN is usually too narrow, but the 4f levels that are left out, above all Pr's and Tb's, can really lie inside a wide gap, and make the real one narrower still."], "caution": "Some of these results are doubtful; see the notes after them.", "structure": {"cell": {"a": 5.901, "b": 9.9, "c": 11.839, "beta": 119.6}, "sites": [["Ho", "4e", 0.1552, 0.0877, 0.4175], ["Ho", "4e", 0.1707, 0.0669, 0.9057], ["Si", "4e", 0.1786, 0.2269, 0.6589], ["Si", "4e", 0.2974, 0.7046, 0.8234], ["Si", "4e", 0.3354, 0.7124, 0.5792], ["Si", "4e", 0.4957, 0.521, 0.2502], ["C", "4e", 0.475, 0.7089, 0.247], ["N", "4e", 0.0056, 0.2099, 0.0014], ["N", "4e", 0.021, 0.2388, 0.2466], ["N", "4e", 0.2023, 0.0532, 0.6362], ["N", "4e", 0.2561, 0.5348, 0.7769], ["N", "4e", 0.4409, 0.5445, 0.6009], ["N", "4e", 0.4598, 0.7126, 0.9902]], "relaxed_in": "r²SCAN", "starting_structure": "a calculated one from the Materials Project"}, "values": {"host_band_gap_eV": 4.42, "stable_charges": [0, -1], "further_charges_may_be_stable": true, "transition_levels": [{"charges": "0/-1", "above_valence_band_eV": 0.55, "below_conduction_band_eV": 3.87, "kind": "hole localised at the defect"}], "formation_energy_with_fermi_level_at_valence_band_top_eV": {"+1": 3.01, "0": 2.71, "-1": 3.26}, "formation_energy_with_fermi_level_in_mid_gap_eV": 1.04, "growth_for_these_energies": {"favours_the_defect": "most", "chemical_potentials_from_elements_at_0_K_eV": {"Al": -1.26, "Si": -0.6}, "in_equilibrium_with": ["elemental C", "solid HoN from the Materials Project", "solid AlN from the Materials Project"]}, "unpaired_electrons": {"0": 1, "-1": 0}}, "ground_state": {"method": "r²SCAN", "program": "our DFT code", "energy_above_hull_meV_per_atom": 0, "magnetic_order_without_4f_moments": "none"}, "notes_on_the_results": {"notes": ["Charges from +1 to −1 were calculated, in a supercell of 104 atoms whose images lie 11.5 Å apart. There, at one mean-value k-point, away from Γ, VASP relaxed eleven defect structures with PBEsol, and then, with r²SCAN, the best at each charge that the defect held. A relaxation stops, often at its first step in the second functional, once it is predicted to gain under 4 meV more in the first or 8 meV in the second, and that gain is counted. One that runs out of steps may have up to 50 meV left. The size correction (after Kumagai and Oba) uses a static permittivity of 14.0 to 18.9 by axis. Of three sites it is on the one that is lowest at a charge of −1, by 0.21 and 0.28 eV in PBEsol. Its other charges were started only there, and on another site its levels may differ. Of the four sites that Si has, only three were calculated.", "At the level (0/−1) the hole is localised on and around one C (one with 1 Al, 1 Ho and 3 Si neighbours). Its energy is taken from the orbital that it empties, in the distorted cell with that orbital filled, since r²SCAN would spread it out, and moves with the valence-band top from r²SCAN to HSE06. In our tests holes that spread this far over their neighbours came out 0.2 to 0.3 eV too deep in a cell of the usual size. It isn't known whether the defect can turn positive, since no starting structure put a second hole into the first one's distortion.", "At a charge of −1, it has 3 N at 1.84 to 1.88 Å and 1 C at 2.01 Å, where Si had 3 N at 1.74 Å and 1 C at 1.89 Å. At a charge of 0 the defect has the localised hole. 32% of its orbital is on one C, with 26% in all on three N nearby. The C's 3 bonds to Si, of 1.83 to 1.86 Å, lengthen by 0.03 Å, its bond to Al, of 2.01 Å, lengthens by 0.09 Å, and its bond to Ho, of 3.22 Å, lengthens by 0.08 Å.", "At a charge of +1 it or the atoms near it can rearrange, but the best such structure that was found misses being stable by 0.30 eV where it comes nearest: it has 3 N at 1.80 to 1.89 Å and 1 C at 1.93 Å, where Si had 3 N at 1.74 Å and 1 C at 1.89 Å, and 2 N atoms have moved 0.7 to 0.9 Å off their sites, and two N have formed a bond of 1.62 Å.", "The following capture's numbers are only for information, and aren't settled, since the carrier is loosely trapped, and in GaN such a one's emission came out 0.8 eV too low. At a charge of 0 the defect can capture an electron from the conduction-band bottom, which frees 3.87 eV. The atoms then move, by 2.1 amu^½ Å in mass-weighted distance, and give 0.61 eV to phonons, so the emission peaks at 3.26 eV. Of that relaxation, 0.22 eV is the correction for the cell's size, mostly for the ions' polarisation beyond it. The motion and its forces are only those within the cell. By the forces that set off that motion, the phonons' mean energy is 81 meV, and so the Huang–Rhys factor is 7.5. That makes the band 0.52 eV wide at half its height in the cold, and 0.55 eV at 300 K. The two states' parabolas cross 4.4 eV up, which is the classical barrier to capture without light. Any error in HSE06's gap passes into these energies.", "N₂ is taken as no richer than at 1000 K and 1 bar, and all else is at 0 K. With the Fermi level less than 1.17 eV below the conduction-band bottom its energy is below zero, so it would form until it had pushed the Fermi level back.", "Only the nearest neighbours are listed, so longer bonds may be left out. HSE06 often makes so wide a gap too narrow, by a few tenths of an eV or, in the widest, by over 2 eV, so levels may lie further from one edge or both than is given, and one just inside the true gap may be missed. The edges' error also passes into the formation energies of charged states, and of those with a shallow or localised carrier."]}, "run_times": {"this_property": ["Our DFT code, r²SCAN single point (52 atoms, 16 k-points): 12 s on 16 vCPUs (Intel Xeon).", "Our DFT code, HSE06 single point with band energies (52 atoms, 8 k-points, bands at 2 k-points): 5.1 min on 16 vCPUs (Intel Xeon).", "Our DFT code, r²SCAN single point with band energies (52 atoms, 45 k-points, bands at 4 k-points): 22 s on 16 vCPUs (Intel Xeon).", "Our DFT code, r²SCAN DFPT Γ-point phonons, permittivity and Born charges with their ground state (52 atoms, 16 k-points, 72-point k-mesh for the field's response in a reduced basis): 91 min on 16 vCPUs (Intel Xeon).", "pydefect, finite-size charge corrections, 16 runs: 2 to 5 s each on 4 vCPUs (AMD EPYC), summing to 44 s.", "Its runs, timed or not, include those on the perfect crystal, and any on an element, but not those behind its hull of competing phases."]}}